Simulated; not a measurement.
{"material": "amorphous SnO₂ on Ge", "family": "amorphous insulators on silicon, germanium and other cubic channels", "design": {"channel": "Ge", "host": "Sn", "guest": null, "share": 0.2, "nitrogen": 0}, "what": "one periodic stack of amorphous SnO₂ and Ge(001), with two interfaces", "formula": "Sn45Ge88O106", "method": "A stack is periodic, with two abrupt interfaces on Ge(001), and has no native oxide, interlayer, hydrogen or fixed charge. The insulator has just enough extra anions to take the electrons of the faces' cut bonds. The insulator was melted and quenched between the faces by the learned potential PET-MAD, with every mass set to 25 u, under restraints that keep the channel whole, its back bonds free of anions, the anions apart and the film unpolarised. Then r²SCAN relaxed it for up to about eight steps at one k-point, with the channel's inner planes held, and lined up the two sides by the potentials at their atoms. The insulator's edges are medians over 6 cells of the glass alone, which PET-MAD quenched and r²SCAN relaxed. They are from PBE0 with 1/ε∞ of exact exchange, in one snapshot of PET-MAD's zero-point and 300 K vibrations. The channel's edges are HSE06's at r²SCAN's lattice, with the valence edge raised as spin–orbit coupling raises r²SCAN's. The code is our DFT code, but for the channel's lattice and spin–orbit shift and the glass's ε∞, which are VASP's.", "check_against_measurements": {"summary": "This method failed its check, against internal photoemission from one group on 12 channels and photoemission from seven groups on silicon. Between channels, a change in the insulator's conduction edge over the channel's valence edge was 0.68 eV off (root mean square), where 0.5 was allowed and predicting no change gives 0.70. A change of insulator was 0.69 eV off for electrons, against 0.64, and 0.87 for holes, against 0.92. Without silica, both were about twice as far off as predicting no change. Against internal photoemission, the conduction edges of insulators other than silica lay 0.5 eV too low on silicon, on average, and 0.5 eV too high on germanium. Barriers for holes were 0.7 eV too high on average, and Al₂O₃'s and HfO₂'s on silicon 0.9 to 2.3 eV too high. Nine of the alloy channels weren't compared, SiGe among them. The channel's gap, which the barrier for electrons subtracts, is unchecked, as are the density, the permittivity and the bonds.", "properties": {}}, "caveats": ["The potential feels no long-range field, and it sets where the ions near the interface end up, and so the interface's dipole. Melting eight pairs again in r²SCAN moved their mean barriers by up to 0.7 eV, and the standard errors leave that out.", "A stack has a gap if r²SCAN gives it over 0.3 eV at its one k-point. The others are averaged in, and the mean is unsound if they are the majority.", "By our own rule, a cell is partly crystallised if its cations' strongest Bragg peak is over half a perfect crystal's. Glassy ones have 0.15 to 0.4 of it, and some lie between.", "The hybrid's gaps of these glasses can miss those of real films by about 2 eV either way. Silica's is 9.9 eV against a measured 8.9 (Afanas'ev and Stesmans, 2000)."], "this_stack": {"electron_barrier_ev": null, "hole_barrier_ev": null, "r2scan_gap_at_one_k_point_ev": 0.197}, "mean_of_all_stacks": {"electron_barrier_ev": null, "hole_barrier_ev": null, "percent_with_a_gap": 40.0}, "partly_crystallised": false, "strongest_bragg_peak_of_the_cations": 0.204, "mean_atom_of_the_channel_faces": {"bonds_to_insulator_anions": 2.312, "bonds_to_insulator_cations": 0.0, "bonds_along_the_face": 0.0, "share_with_under_four_bonds": 0.0}, "largest_force_left_ev_angstrom": 0.38, "quench_ps": 14.1, "structure_from_learned_potential": {"lattice_angstrom": [[11.361, 0.0, 0.0], [0.0, 11.361, 0.0], [0.0, 0.0, 33.181]], "sites_fractional": [["Ge", 0.0174, 0.028, 0.4273], ["Ge", 0.2182, 0.2398, 0.4247], ["Ge", 0.0135, 0.524, 0.4301], ["Ge", 0.2393, 0.7233, 0.4345], ["Ge", 0.5258, 0.0195, 0.4276], ["Ge", 0.7354, 0.2286, 0.4302], ["Ge", 0.5376, 0.5339, 0.4314], ["Ge", 0.7539, 0.7472, 0.4393], ["Ge", 0.1155, 0.3828, 0.3831], ["Ge", 0.3749, 0.1285, 0.388], ["Ge", 0.1296, 0.8732, 0.3906], ["Ge", 0.3828, 0.6283, 0.3881], ["Ge", 0.6304, 0.3781, 0.3884], ["Ge", 0.8766, 0.1296, 0.3837], ["Ge", 0.6382, 0.8739, 0.387], ["Ge", 0.8695, 0.6301, 0.3869], ["Ge", 0.9986, 0.2537, 0.3412], ["Ge", 0.2524, 0.9984, 0.3452], ["Ge", 0.0016, 0.7519, 0.3451], ["Ge", 0.2552, 0.5022, 0.344], ["Ge", 0.5001, 0.2545, 0.3449], ["Ge", 0.7533, 0.0006, 0.3427], ["Ge", 0.5042, 0.7542, 0.3443], ["Ge", 0.7525, 0.4995, 0.3435], ["Ge", 0.125, 0.125, 0.2996], ["Ge", 0.375, 0.375, 0.2996], ["Ge", 0.125, 0.625, 0.2996], ["Ge", 0.375, 0.875, 0.2996], ["Ge", 0.625, 0.125, 0.2996], ["Ge", 0.875, 0.375, 0.2996], ["Ge", 0.625, 0.625, 0.2996], ["Ge", 0.875, 0.875, 0.2996], ["Ge", 0.0, 0.0, 0.2568], ["Ge", 0.25, 0.25, 0.2568], ["Ge", 0.0, 0.5, 0.2568], ["Ge", 0.25, 0.75, 0.2568], ["Ge", 0.5, 0.0, 0.2568], ["Ge", 0.75, 0.25, 0.2568], ["Ge", 0.5, 0.5, 0.2568], ["Ge", 0.75, 0.75, 0.2568], ["Ge", 0.125, 0.375, 0.214], ["Ge", 0.375, 0.125, 0.214], ["Ge", 0.125, 0.875, 0.214], ["Ge", 0.375, 0.625, 0.214], ["Ge", 0.625, 0.375, 0.214], ["Ge", 0.875, 0.125, 0.214], ["Ge", 0.625, 0.875, 0.214], ["Ge", 0.875, 0.625, 0.214], ["Ge", 0.0, 0.25, 0.1712], ["Ge", 0.25, 0.0, 0.1712], ["Ge", 0.0, 0.75, 0.1712], ["Ge", 0.25, 0.5, 0.1712], ["Ge", 0.5, 0.25, 0.1712], ["Ge", 0.75, 0.0, 0.1712], ["Ge", 0.5, 0.75, 0.1712], ["Ge", 0.75, 0.5, 0.1712], ["Ge", 0.125, 0.125, 0.1284], ["Ge", 0.375, 0.375, 0.1284], ["Ge", 0.125, 0.625, 0.1284], ["Ge", 0.375, 0.875, 0.1284], ["Ge", 0.625, 0.125, 0.1284], ["Ge", 0.875, 0.375, 0.1284], ["Ge", 0.625, 0.625, 0.1284], ["Ge", 0.875, 0.875, 0.1284], ["Ge", 0.0005, 0.0015, 0.0831], ["Ge", 0.2485, 0.2553, 0.0837], ["Ge", 0.0025, 0.4981, 0.0851], ["Ge", 0.2517, 0.753, 0.0853], ["Ge", 0.5, 0.0024, 0.0847], ["Ge", 0.7516, 0.2509, 0.0838], ["Ge", 0.4993, 0.4996, 0.0821], ["Ge", 0.754, 0.7485, 0.0858], ["Ge", 0.1281, 0.3839, 0.0395], ["Ge", 0.38, 0.1368, 0.0428], ["Ge", 0.1374, 0.8834, 0.0421], ["Ge", 0.3758, 0.6357, 0.0406], ["Ge", 0.6308, 0.3756, 0.0388], ["Ge", 0.8821, 0.1337, 0.0396], ["Ge", 0.6418, 0.8856, 0.0455], ["Ge", 0.8833, 0.6272, 0.0443], ["Ge", 0.006, 0.2603, 0.9952], ["Ge", 0.2626, 0.013, 0.9983], ["Ge", 0.0233, 0.7416, 0.0034], ["Ge", 0.256, 0.5101, 0.9952], ["Ge", 0.5282, 0.2251, 0.9977], ["Ge", 0.7441, 0.0206, 0.9974], ["Ge", 0.5194, 0.7599, 0.005], ["Ge", 0.7691, 0.4988, 0.9999], ["O", 0.9341, 0.8451, 0.9787], ["O", 0.1449, 0.6211, 0.6437], ["Sn", 0.0594, 0.8017, 0.7757], ["O", 0.2546, 0.2729, 0.9028], ["Sn", 0.6482, 0.8856, 0.7478], ["O", 0.8189, 0.5491, 0.7335], ["O", 0.4897, 0.5475, 0.7076], ["O", 0.2806, 0.0354, 0.9428], ["O", 0.7737, 0.4115, 0.6401], ["O", 0.3738, 0.9508, 0.8125], ["O", 0.6198, 0.6093, 0.7798], ["O", 0.9988, 0.0942, 0.6339], ["Sn", 0.8927, 0.7233, 0.8574], ["O", 0.9546, 0.6829, 0.8036], ["O", 0.0145, 0.0226, 0.9069], ["O", 0.445, 0.7446, 0.64], ["O", 0.2204, 0.9608, 0.7268], ["O", 0.467, 0.9498, 0.4711], ["Sn", 0.2712, 0.7424, 0.6364], ["O", 0.8806, 0.9042, 0.8592], ["Sn", 0.7958, 0.5236, 0.791], ["O", 0.2199, 0.7264, 0.7842], ["O", 0.3029, 0.1715, 0.7818], ["O", 0.8914, 0.0351, 0.5522], ["O", 0.4487, 0.1225, 0.7068], ["O", 0.1182, 0.8668, 0.833], ["Sn", 0.1933, 0.368, 0.5175], ["Sn", 0.3772, 0.3714, 0.9295], ["O", 0.9275, 0.0001, 0.4683], ["O", 0.0059, 0.2627, 0.9391], ["O", 0.819, 0.8394, 0.751], ["Sn", 0.9454, 0.1207, 0.7528], ["O", 0.2077, 0.3622, 0.8212], ["O", 0.5921, 0.3725, 0.5619], ["O", 0.5487, 0.6485, 0.887], ["O", 0.2945, 0.3622, 0.7113], ["O", 0.7709, 0.1671, 0.7661], ["Sn", 0.0188, 0.0127, 0.8432], ["O", 0.0742, 0.2412, 0.7396], ["Sn", 0.1402, 0.9099, 0.5732], ["Sn", 0.7913, 0.2642, 0.8187], ["O", 0.1371, 0.6099, 0.4434], ["O", 0.8903, 0.2009, 0.6966], ["O", 0.3748, 0.3998, 0.9886], ["Sn", 0.1124, 0.5994, 0.9112], ["O", 0.7307, 0.2668, 0.9412], ["Sn", 0.1405, 0.1414, 0.9234], ["O", 0.0152, 0.7461, 0.9002], ["O", 0.6338, 0.6411, 0.9924], ["Sn", 0.4053, 0.2773, 0.6762], ["O", 0.1097, 0.6442, 0.9727], ["O", 0.7705, 0.9955, 0.9465], ["O", 0.5329, 0.952, 0.8903], ["Sn", 0.4231, 0.3648, 0.5856], ["Sn", 0.6984, 0.2959, 0.6051], ["O", 0.8701, 0.6545, 0.6562], ["Sn", 0.6214, 0.1649, 0.7309], ["O", 0.8081, 0.8138, 0.5575], ["O", 0.8331, 0.2809, 0.5639], ["O", 0.123, 0.1315, 0.4458], ["Sn", 0.5387, 0.0216, 0.8362], ["Sn", 0.4099, 0.9057, 0.9286], ["O", 0.4523, 0.1696, 0.8572], ["O", 0.298, 0.816, 0.8964], ["O", 0.941, 0.1567, 0.8172], ["Sn", 0.5662, 0.8657, 0.5099], ["O", 0.8944, 0.7389, 0.4637], ["O", 0.6177, 0.8594, 0.8112], ["O", 0.5948, 0.9715, 0.5557], ["O", 0.2008, 0.535, 0.5303], ["O", 0.3923, 0.4405, 0.7873], ["O", 0.605, 0.0902, 0.9955], ["Sn", 0.9926, 0.1751, 0.5763], ["O", 0.4354, 0.5335, 0.5617], ["O", 0.0349, 0.3001, 0.5322], ["Sn", 0.2686, 0.5561, 0.8063], ["O", 0.7555, 0.5201, 0.9452], ["Sn", 0.7494, 0.9788, 0.5813], ["Sn", 0.5881, 0.5281, 0.5265], ["Sn", 0.2845, 0.8061, 0.8376], ["Sn", 0.6151, 0.2603, 0.8957], ["Sn", 0.9041, 0.8681, 0.5061], ["O", 0.9902, 0.4516, 0.4761], ["O", 0.1657, 0.5042, 0.7574], ["O", 0.2612, 0.3288, 0.4649], ["Sn", 0.8327, 0.7065, 0.712], ["O", 0.6409, 0.6403, 0.452], ["O", 0.4719, 0.8665, 0.7337], ["O", 0.4891, 0.4839, 0.4791], ["O", 0.5532, 0.0525, 0.7734], ["O", 0.9755, 0.4973, 0.8994], ["O", 0.8036, 0.8983, 0.6329], ["O", 0.0312, 0.4498, 0.6844], ["Sn", 0.5392, 0.4626, 0.7556], ["O", 0.1319, 0.1401, 0.9848], ["O", 0.3767, 0.8929, 0.9888], ["O", 0.5125, 0.7065, 0.526], ["O", 0.0254, 0.7189, 0.7221], ["O", 0.306, 0.7474, 0.4817], ["O", 0.7911, 0.2787, 0.4754], ["O", 0.9022, 0.3933, 0.8029], ["Sn", 0.8965, 0.8966, 0.9235], ["Sn", 0.2927, 0.2191, 0.8428], ["O", 0.1998, 0.1717, 0.671], ["Sn", 0.3689, 0.0148, 0.752], ["O", 0.701, 0.0247, 0.7053], ["O", 0.5007, 0.3967, 0.8893], ["O", 0.1395, 0.0804, 0.5647], ["Sn", 0.8712, 0.3825, 0.514], ["O", 0.2375, 0.9208, 0.6336], ["O", 0.557, 0.3208, 0.7157], ["Sn", 0.6558, 0.6666, 0.9321], ["O", 0.2008, 0.6185, 0.8581], ["O", 0.4878, 0.2315, 0.9454], ["O", 0.9814, 0.9905, 0.7037], ["O", 0.3302, 0.379, 0.6348], ["O", 0.6533, 0.7558, 0.7044], ["Sn", 0.9316, 0.4838, 0.6331], ["O", 0.0137, 0.3224, 0.6186], ["O", 0.9345, 0.5834, 0.5846], ["O", 0.7595, 0.5185, 0.521], ["O", 0.7853, 0.7592, 0.9084], ["O", 0.2516, 0.5094, 0.9387], ["O", 0.7421, 0.1236, 0.6203], ["O", 0.7187, 0.8572, 0.4814], ["O", 0.2679, 0.7714, 0.5737], ["O", 0.0388, 0.8427, 0.6165], ["O", 0.1648, 0.1097, 0.861], ["O", 0.5352, 0.7923, 0.9519], ["O", 0.0617, 0.8321, 0.5274], ["Sn", 0.1456, 0.5889, 0.7033], ["Sn", 0.902, 0.7464, 0.6048], ["O", 0.0085, 0.9745, 0.7813], ["O", 0.7621, 0.3542, 0.8707], ["O", 0.4059, 0.6808, 0.8209], ["Sn", 0.0524, 0.2693, 0.6756], ["Sn", 0.8624, 0.3785, 0.9229], ["O", 0.2873, 0.7025, 0.6989], ["Sn", 0.2188, 0.3244, 0.7615], ["Sn", 0.5815, 0.6913, 0.8313], ["Sn", 0.4747, 0.7155, 0.6976], ["O", 0.5303, 0.2669, 0.6277], ["O", 0.674, 0.1474, 0.8497], ["O", 0.7559, 0.6232, 0.8409], ["O", 0.6684, 0.3848, 0.7891], ["Sn", 0.3269, 0.653, 0.5319], ["O", 0.8939, 0.3945, 0.986], ["O", 0.6261, 0.1265, 0.4467], ["Sn", 0.8481, 0.0473, 0.6654], ["Sn", 0.1411, 0.006, 0.6743], ["O", 0.3158, 0.2877, 0.5486]]}, "structure_after_r2scan": {"lattice_angstrom": [[11.361, 0.0, 0.0], [0.0, 11.361, 0.0], [0.0, 0.0, 33.181]], "sites_fractional": [["Ge", 0.0143, 0.0204, 0.4298], ["Ge", 0.218, 0.2331, 0.4271], ["Ge", 0.0109, 0.5101, 0.4349], ["Ge", 0.2342, 0.7162, 0.4341], ["Ge", 0.5273, 0.0172, 0.4316], ["Ge", 0.7363, 0.2302, 0.4338], ["Ge", 0.5354, 0.5263, 0.4309], ["Ge", 0.7453, 0.7455, 0.4398], ["Ge", 0.1155, 0.3766, 0.3841], ["Ge", 0.3759, 0.1243, 0.389], ["Ge", 0.1268, 0.8692, 0.3918], ["Ge", 0.3805, 0.6238, 0.3885], ["Ge", 0.631, 0.373, 0.3889], ["Ge", 0.875, 0.1269, 0.3868], ["Ge", 0.6344, 0.8732, 0.3874], ["Ge", 0.8722, 0.6209, 0.3876], ["Ge", 0.9953, 0.2502, 0.3423], ["Ge", 0.2504, 0.9959, 0.3459], ["Ge", 0.0002, 0.7483, 0.3459], ["Ge", 0.2519, 0.4998, 0.3444], ["Ge", 0.4995, 0.2518, 0.3453], ["Ge", 0.7526, 0.0005, 0.3437], ["Ge", 0.5018, 0.7515, 0.3446], ["Ge", 0.751, 0.497, 0.3438], ["Ge", 0.125, 0.125, 0.2996], ["Ge", 0.375, 0.375, 0.2996], ["Ge", 0.125, 0.625, 0.2996], ["Ge", 0.375, 0.875, 0.2996], ["Ge", 0.625, 0.125, 0.2996], ["Ge", 0.875, 0.375, 0.2996], ["Ge", 0.625, 0.625, 0.2996], ["Ge", 0.875, 0.875, 0.2996], ["Ge", 0.0, 0.0, 0.2568], ["Ge", 0.25, 0.25, 0.2568], ["Ge", 0.0, 0.5, 0.2568], ["Ge", 0.25, 0.75, 0.2568], ["Ge", 0.5, 0.0, 0.2568], ["Ge", 0.75, 0.25, 0.2568], ["Ge", 0.5, 0.5, 0.2568], ["Ge", 0.75, 0.75, 0.2568], ["Ge", 0.125, 0.375, 0.214], ["Ge", 0.375, 0.125, 0.214], ["Ge", 0.125, 0.875, 0.214], ["Ge", 0.375, 0.625, 0.214], ["Ge", 0.625, 0.375, 0.214], ["Ge", 0.875, 0.125, 0.214], ["Ge", 0.625, 0.875, 0.214], ["Ge", 0.875, 0.625, 0.214], ["Ge", 0.0, 0.25, 0.1712], ["Ge", 0.25, 0.0, 0.1712], ["Ge", 0.0, 0.75, 0.1712], ["Ge", 0.25, 0.5, 0.1712], ["Ge", 0.5, 0.25, 0.1712], ["Ge", 0.75, 0.0, 0.1712], ["Ge", 0.5, 0.75, 0.1712], ["Ge", 0.75, 0.5, 0.1712], ["Ge", 0.125, 0.125, 0.1284], ["Ge", 0.375, 0.375, 0.1284], ["Ge", 0.125, 0.625, 0.1284], ["Ge", 0.375, 0.875, 0.1284], ["Ge", 0.625, 0.125, 0.1284], ["Ge", 0.875, 0.375, 0.1284], ["Ge", 0.625, 0.625, 0.1284], ["Ge", 0.875, 0.875, 0.1284], ["Ge", 0.997, 0.003, 0.0835], ["Ge", 0.2438, 0.2581, 0.0842], ["Ge", 0.9973, 0.5017, 0.085], ["Ge", 0.2485, 0.7549, 0.0856], ["Ge", 0.4957, 0.0037, 0.0849], ["Ge", 0.7486, 0.2515, 0.0839], ["Ge", 0.4949, 0.5016, 0.0828], ["Ge", 0.7492, 0.751, 0.0857], ["Ge", 0.1179, 0.3826, 0.0392], ["Ge", 0.3679, 0.133, 0.0427], ["Ge", 0.1299, 0.882, 0.0422], ["Ge", 0.3671, 0.6333, 0.0403], ["Ge", 0.622, 0.3754, 0.0399], ["Ge", 0.8733, 0.1292, 0.0388], ["Ge", 0.6291, 0.881, 0.0442], ["Ge", 0.8741, 0.6279, 0.0429], ["Ge", 0.9964, 0.2563, 0.9958], ["Ge", 0.2515, 0.0092, 0.9975], ["Ge", 0.014, 0.7438, 0.0033], ["Ge", 0.2459, 0.5063, 0.9954], ["Ge", 0.5162, 0.2249, 0.0004], ["Ge", 0.7316, 0.0157, 0.998], ["Ge", 0.5076, 0.7533, 0.0036], ["Ge", 0.7576, 0.496, 0.0005], ["O", 0.9297, 0.8496, 0.9778], ["O", 0.1467, 0.5777, 0.6405], ["Sn", 0.013, 0.8108, 0.764], ["O", 0.2328, 0.263, 0.9044], ["Sn", 0.6384, 0.8513, 0.7478], ["O", 0.7745, 0.5488, 0.7264], ["O", 0.4745, 0.5387, 0.7009], ["O", 0.2559, 0.0238, 0.9412], ["O", 0.748, 0.3582, 0.6421], ["O", 0.3477, 0.9424, 0.8124], ["O", 0.5713, 0.6452, 0.771], ["O", 0.9815, 0.0315, 0.6327], ["Sn", 0.8729, 0.714, 0.8564], ["O", 0.9364, 0.6725, 0.801], ["O", 0.9849, 0.0179, 0.9063], ["O", 0.4284, 0.7299, 0.638], ["O", 0.2056, 0.9489, 0.7292], ["O", 0.4674, 0.9479, 0.4751], ["Sn", 0.257, 0.7123, 0.6337], ["O", 0.8509, 0.8941, 0.8591], ["Sn", 0.806, 0.541, 0.7842], ["O", 0.1812, 0.7251, 0.7812], ["O", 0.2902, 0.1702, 0.7828], ["O", 0.8626, 0.992, 0.5556], ["O", 0.4327, 0.1088, 0.7057], ["O", 0.08, 0.8724, 0.8261], ["Sn", 0.1725, 0.3536, 0.5197], ["Sn", 0.3573, 0.3607, 0.9299], ["O", 0.9353, 0.9918, 0.4733], ["O", 0.9908, 0.2589, 0.9394], ["O", 0.8119, 0.8034, 0.7451], ["Sn", 0.9222, 0.1555, 0.7618], ["O", 0.2055, 0.3657, 0.8229], ["O", 0.5807, 0.3435, 0.5623], ["O", 0.5361, 0.63, 0.8826], ["O", 0.2474, 0.3291, 0.7042], ["O", 0.7446, 0.1984, 0.765], ["Sn", 0.9815, 0.0118, 0.8425], ["O", 0.0694, 0.2437, 0.7467], ["Sn", 0.1175, 0.876, 0.5759], ["Sn", 0.7561, 0.2867, 0.8196], ["O", 0.132, 0.6028, 0.4429], ["O", 0.9115, 0.1596, 0.7003], ["O", 0.3625, 0.3962, 0.9883], ["Sn", 0.0971, 0.5996, 0.9112], ["O", 0.7258, 0.2545, 0.9411], ["Sn", 0.1162, 0.1308, 0.9231], ["O", 0.9968, 0.7444, 0.8982], ["O", 0.6253, 0.6412, 0.9916], ["Sn", 0.3959, 0.2644, 0.6765], ["O", 0.0992, 0.6481, 0.9715], ["O", 0.7452, 0.9795, 0.947], ["O", 0.511, 0.9281, 0.8875], ["Sn", 0.4126, 0.3426, 0.5854], ["Sn", 0.6778, 0.2434, 0.6051], ["O", 0.8532, 0.6037, 0.6424], ["Sn", 0.5995, 0.1504, 0.7322], ["O", 0.7925, 0.7674, 0.5612], ["O", 0.8205, 0.2457, 0.5669], ["O", 0.1209, 0.1252, 0.4462], ["Sn", 0.513, 0.019, 0.837], ["Sn", 0.3845, 0.8921, 0.9262], ["O", 0.4171, 0.1485, 0.8626], ["O", 0.2649, 0.8133, 0.8936], ["O", 0.9029, 0.1683, 0.8241], ["Sn", 0.5557, 0.8507, 0.5139], ["O", 0.8837, 0.7377, 0.4644], ["O", 0.6004, 0.8613, 0.8102], ["O", 0.5895, 0.9315, 0.5644], ["O", 0.1917, 0.5212, 0.5309], ["O", 0.3707, 0.4494, 0.7774], ["O", 0.5985, 0.0947, 0.9977], ["Sn", 0.9736, 0.1387, 0.5805], ["O", 0.4255, 0.511, 0.5604], ["O", 0.0225, 0.275, 0.5371], ["Sn", 0.2447, 0.5616, 0.8039], ["O", 0.7314, 0.5057, 0.9456], ["Sn", 0.7408, 0.9206, 0.5931], ["Sn", 0.5791, 0.5046, 0.5281], ["Sn", 0.2427, 0.8059, 0.8344], ["Sn", 0.6017, 0.2608, 0.8995], ["Sn", 0.8836, 0.8622, 0.5092], ["O", 0.9943, 0.4408, 0.4826], ["O", 0.1492, 0.4951, 0.7554], ["O", 0.2538, 0.3197, 0.4687], ["Sn", 0.8122, 0.6944, 0.6947], ["O", 0.6373, 0.634, 0.4504], ["O", 0.4602, 0.8602, 0.7325], ["O", 0.4896, 0.4694, 0.4781], ["O", 0.5195, 0.0633, 0.7772], ["O", 0.9575, 0.4982, 0.9002], ["O", 0.7929, 0.8544, 0.6471], ["O", 0.0108, 0.4274, 0.6845], ["Sn", 0.532, 0.4748, 0.7514], ["O", 0.1162, 0.1354, 0.9847], ["O", 0.3674, 0.8942, 0.9872], ["O", 0.5028, 0.688, 0.5255], ["O", 0.9952, 0.6848, 0.7162], ["O", 0.2978, 0.738, 0.482], ["O", 0.7859, 0.2918, 0.4783], ["O", 0.8847, 0.3927, 0.798], ["Sn", 0.8738, 0.8854, 0.9232], ["Sn", 0.2675, 0.2106, 0.8441], ["O", 0.1899, 0.1367, 0.6675], ["Sn", 0.353, 0.0059, 0.7534], ["O", 0.6958, 0.007, 0.7151], ["O", 0.4804, 0.3877, 0.8897], ["O", 0.1114, 0.0426, 0.5615], ["Sn", 0.8707, 0.3749, 0.5232], ["O", 0.2128, 0.8887, 0.6322], ["O", 0.5293, 0.3116, 0.719], ["Sn", 0.6331, 0.6515, 0.9303], ["O", 0.1704, 0.6178, 0.8559], ["O", 0.4763, 0.2285, 0.9474], ["O", 0.9824, 0.9185, 0.7034], ["O", 0.3406, 0.3815, 0.6369], ["O", 0.6342, 0.747, 0.6972], ["Sn", 0.9049, 0.4264, 0.6339], ["O", 0.0015, 0.2737, 0.6251], ["O", 0.9337, 0.4941, 0.5769], ["O", 0.7498, 0.5071, 0.5266], ["O", 0.7692, 0.7404, 0.9092], ["O", 0.2351, 0.5029, 0.9384], ["O", 0.7341, 0.0793, 0.6259], ["O", 0.7072, 0.851, 0.4842], ["O", 0.2551, 0.7486, 0.5717], ["O", 0.027, 0.7746, 0.6144], ["O", 0.1318, 0.1085, 0.8597], ["O", 0.4997, 0.7648, 0.9489], ["O", 0.0273, 0.7892, 0.5331], ["Sn", 0.1254, 0.572, 0.7005], ["Sn", 0.9166, 0.6694, 0.588], ["O", 0.9563, 0.9891, 0.7797], ["O", 0.7419, 0.3646, 0.8732], ["O", 0.3745, 0.6818, 0.8214], ["Sn", 0.0733, 0.2577, 0.6831], ["Sn", 0.8503, 0.375, 0.9243], ["O", 0.2651, 0.6925, 0.6971], ["Sn", 0.2239, 0.3282, 0.7632], ["Sn", 0.5541, 0.6926, 0.8285], ["Sn", 0.4545, 0.7095, 0.6963], ["O", 0.5083, 0.2251, 0.6256], ["O", 0.6421, 0.1608, 0.8493], ["O", 0.7329, 0.6317, 0.832], ["O", 0.6524, 0.4218, 0.7913], ["Sn", 0.3207, 0.6351, 0.5303], ["O", 0.8829, 0.3944, 0.9864], ["O", 0.6287, 0.124, 0.4491], ["Sn", 0.8459, 0.0079, 0.6741], ["Sn", 0.127, 0.976, 0.6751], ["O", 0.2889, 0.2712, 0.5536]]}, "definitions": "The barrier for holes is the channel's valence edge less the insulator's, and that for electrons is the insulator's conduction edge less the channel's. By our own rule, the glass's valence edge passes over one filled level for every 20 anions, which in oxides usually puts it 0.2 to 0.7 eV under the highest, and with nitrogen can put it further. Its conduction edge passes over up to as many empty levels that are spread over fewer than ten atoms.", "notes_on_the_results": {"why_null": "Most of this design's stacks have no gap, so charge can cross their interfaces and pin the line-up. The mean barriers are left null, as are those of each stack with no gap."}, "run_times": ["r²SCAN and HSE06 on the channel's crystal in our DFT code (8 atoms): 44 s on 16 vCPUs (Intel Xeon).", "melt, quench and vibrations of the glass with PET-MAD, 6 runs (111 atoms): 838 to 2,584 s each on 4 vCPUs (AMD EPYC, Intel Xeon).", "r²SCAN relaxation of the glass in our DFT code, 6 runs (111 atoms): 96 to 337 s each on 16 vCPUs (AMD EPYC).", "levels of the glass in our DFT code, once with HSE06 and twice with dielectric-dependent PBE0, 6 runs (111 atoms): 281 to 1,157 s each on 16 vCPUs (AMD EPYC, Intel Xeon).", "melt and quench of the insulator on the channel with PET-MAD, 10 runs (239 atoms): 594 to 1,712 s each on 16 vCPUs (AMD EPYC, Intel Xeon).", "r²SCAN relaxation of the stack in our DFT code, 10 runs (239 atoms): 266 to 668 s each on 16 vCPUs (AMD EPYC, Intel Xeon)."]}